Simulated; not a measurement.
{"formula": "LiGdW2O8", "space_group": "P2/c", "property": "orbital make-up of the electronic states", "method": {"name": "r²SCAN, with Löwdin's projections of the states", "program": "our DFT code", "known_error": "In our tests on 61 crystals, our DFT code and VASP agreed within 0.05 eV on a centre and 1 point on a share nine times in ten, but another choice of orbitals often changes a share by 10 to 60% of itself, and typically moves a centre by 0.1 eV, or by 0.3 for an early metal's d and 0.7 for a metal's p."}, "notes": ["Our DFT code projects the states on free atoms' orbitals, made orthogonal by Löwdin's method, and our own script averages over energy, so counts and shares are approximate.", "A shell's centre is the mean energy of the middle 80% of its filled states, over all its element's atoms, and its marks are the means around their 10% and 90% points. Its count includes its share of the bonds, so a formally empty shell has one too.", "What a shell has below the lowest energy that is counted, as in the 2s bands of N, O and F, is left out, so its count can be short.", "r²SCAN puts Gd's filled 4f states about 3 eV too high, and its empty ones too low.", "Energies are from the valence-band top, and states are counted down to −12 eV. A shell may have gaps between its marks, so its centre is a mean and needn't be a level. Weight in a distant band can pull a mark far out, and the centre too.", "The shares of the highest filled and the lowest empty state are means over any states that are degenerate with them. Those within 0.3 eV can differ, since a flatter band nearby can outweigh that state.", "The rest of the states lies in shells that aren't named, such as most elements' outer s, or in no orbital, as between the atoms. Most metals' empty p shells aren't projected on, so their neighbours' counts and shares take in part of that weight.", "The d shell of Gd is wide enough to take in part of the neighbours' states, so its weight in the filled states can be too high.", "These states are calculated without spin–orbit coupling, which would split Gd 4f and W 5d.", "The remaining notes are on the crystal's structure and ground state.", "In a wide-gap oxide of Ti, V, Nb, Ta, Mo or W, the gap in r²SCAN is typically 0 to 15% below the measured edge of absorption, by our tests.", "r²SCAN can choose the wrong magnetic order, or give one to a crystal that really has none."], "caution": "The crystal's structure or ground state is in some doubt; see the notes after the results.", "structure": {"cell": {"a": 4.987, "b": 5.902, "c": 10.934, "beta": 112.89}, "sites": [["Li", "2e", 0, 0.2411, 0.25], ["Gd", "2f", 0.5, 0.6956, 0.25], ["W", "4g", 0.2662, 0.1794, 0.0199], ["O", "4g", 0.1413, 0.1085, 0.5936], ["O", "4g", 0.2233, 0.3654, 0.1386], ["O", "4g", 0.2909, 0.3699, 0.8981], ["O", "4g", 0.3578, 0.0803, 0.3858]], "relaxed_in": "r²SCAN", "starting_structure": "a calculated one from the Alexandria database"}, "values": {"filled_shells": {"Gd 5d": {"electrons_per_atom": 1.1, "centre_eV": -2.87, "lower_mark_eV": -4.8, "upper_mark_eV": -0.8}, "Gd 4f": {"electrons_per_atom": 7.1, "centre_eV": -2.03, "lower_mark_eV": -2.5, "upper_mark_eV": -1.5}, "W 5d": {"electrons_per_atom": 3.0, "centre_eV": -3.86, "lower_mark_eV": -5.0, "upper_mark_eV": -2.0}, "O 2p": {"electrons_per_atom": 4.8, "centre_eV": -2.12, "lower_mark_eV": -4.6, "upper_mark_eV": -0.4}}, "shares_within_0.3_eV_of_the_valence_band_top_percent": {"O 2p": 95, "Gd 4f": 2, "W 5d": 1, "Gd 5d": 1, "the rest": 2}, "shares_within_0.3_eV_of_the_conduction_band_bottom_percent": {"W 5d": 65, "O 2p": 23, "Gd 5d": 5, "Gd 4f": 3, "the rest": 4}, "shares_of_the_highest_filled_state_percent": {"O 2p": 97, "Gd 4f": 1, "the rest": 1}, "shares_of_the_lowest_empty_state_percent": {"W 5d": 67, "O 2p": 21, "Gd 5d": 8, "Gd 4f": 1, "the rest": 4}}, "ground_state": {"method": "r²SCAN", "program": "our DFT code", "energy_above_hull_meV_per_atom": 0, "magnetic_order": "antiferromagnetic", "kind_of_order_is_decided_in_this_method": false}, "notes_on_the_results": {"notes": ["The remaining notes are on the crystal's structure and ground state.", "The magnetic order is undecided, since the lowest states are too close to rank with confidence.", "The gap depends on the order: in r²SCAN and on the same k-points, another state, with a net moment of 7.0 μB per formula unit, has a gap that is 0.05 eV narrower."]}, "run_times": {"this_property": ["Our DFT code, r²SCAN single point with density of states (24 atoms, 75 k-points, 660-point k-mesh for the density of states, spin-polarised): 5.2 min on 16 vCPUs (Intel Xeon)."]}}